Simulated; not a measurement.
{"material": "amorphous Ga₀.₉Hf₀.₁O₁.₃₃N₀.₁₅ on Ge", "family": "amorphous insulators on silicon, germanium and other cubic channels", "design": {"channel": "Ge", "host": "Ga", "guest": "Hf", "share": 0.1, "nitrogen": 0.1}, "what": "one cell of amorphous Ga₀.₉Hf₀.₁O₁.₃₃N₀.₁₅", "formula": "Ga45Hf5N7O67", "method": "Quenched from the melt with the learned potential PET-MAD, which also gave the vibrations, and relaxed with its cell in r²SCAN (our DFT code). The gap with vibrations is from one snapshot, so its difference from the gap at rest is noisy. A gap is at Γ. It passes over one filled level for every 20 anions, and up to as many empty ones that are spread over fewer than ten atoms. The optical permittivity is from r²SCAN in VASP.", "check_against_measurements": {"summary": "This method failed its check, against internal photoemission from one group on 12 channels and photoemission from seven groups on silicon. Between channels, a change in the insulator's conduction edge over the channel's valence edge was 0.68 eV off (root mean square), where 0.5 was allowed and predicting no change gives 0.70. A change of insulator was 0.69 eV off for electrons, against 0.64, and 0.87 for holes, against 0.92. Without silica, both were about twice as far off as predicting no change. Against internal photoemission, the conduction edges of insulators other than silica lay 0.5 eV too low on silicon, on average, and 0.5 eV too high on germanium. Barriers for holes were 0.7 eV too high on average, and Al₂O₃'s and HfO₂'s on silicon 0.9 to 2.3 eV too high. Nine of the alloy channels weren't compared, SiGe among them. The channel's gap, which the barrier for electrons subtracts, is unchecked, as are the density, the permittivity and the bonds.", "properties": {}}, "caveats": ["By our own rule, a cell is partly crystallised if its cations' strongest Bragg peak is over half a perfect crystal's. Glassy ones have 0.15 to 0.4 of it, and some lie between.", "The hybrid's gaps of these glasses can miss those of real films by about 2 eV either way. Silica's is 9.9 eV against a measured 8.9 (Afanas'ev and Stesmans, 2000)."], "quench_ps": 14.7, "partly_crystallised": false, "density_g_cm3": 5.471, "optical_permittivity_zz": 3.671, "gap_ev": {"r2scan": 2.536, "hse06": 3.568, "dielectric_dependent_pbe0": 4.498, "dielectric_dependent_pbe0_with_vibrations": 4.372}, "cations": {"Ga": {"anions_around": 4.289, "median_bond_angstrom": 1.883}, "Hf": {"anions_around": 5.6, "median_bond_angstrom": 2.119}}, "largest_force_left_ev_angstrom": 0.018, "structure_from_learned_potential": {"lattice_angstrom": [[11.68, 0.0, 0.0], [0.0, 11.68, 0.0], [0.0, 0.0, 11.68]], "sites_fractional": [["Hf", 0.8195, 0.5234, 0.2913], ["O", 0.7378, 0.208, 0.8238], ["N", 0.8792, 0.0849, 0.0118], ["O", 0.166, 0.768, 0.7273], ["O", 0.7687, 0.9462, 0.3831], ["O", 0.9558, 0.5799, 0.3771], ["O", 0.3029, 0.9037, 0.2703], ["Ga", 0.707, 0.3145, 0.4975], ["O", 0.1576, 0.9205, 0.4956], ["O", 0.9876, 0.5806, 0.756], ["O", 0.9606, 0.1094, 0.7321], ["N", 0.5248, 0.1013, 0.7136], ["O", 0.6808, 0.3924, 0.6342], ["O", 0.1411, 0.5538, 0.5712], ["Ga", 0.6093, 0.6571, 0.3978], ["O", 0.4577, 0.1779, 0.9874], ["Ga", 0.3222, 0.5791, 0.908], ["Ga", 0.5688, 0.5115, 0.6484], ["Hf", 0.4691, 0.8445, 0.2281], ["Ga", 0.0478, 0.4296, 0.1265], ["O", 0.5661, 0.0708, 0.4258], ["Ga", 0.0945, 0.6917, 0.0405], ["Ga", 0.2222, 0.9213, 0.1273], ["Ga", 0.5957, 0.6925, 0.8606], ["Ga", 0.8924, 0.9663, 0.7097], ["Hf", 0.2048, 0.4881, 0.411], ["Ga", 0.2398, 0.6498, 0.6517], ["O", 0.8421, 0.8663, 0.1187], ["O", 0.7262, 0.1093, 0.2161], ["Ga", 0.948, 0.3036, 0.3444], ["Ga", 0.8082, 0.471, 0.6888], ["Ga", 0.4691, 0.2194, 0.8304], ["O", 0.0909, 0.3726, 0.3671], ["O", 0.9233, 0.8432, 0.7931], ["Ga", 0.0141, 0.871, 0.4776], ["Hf", 0.2534, 0.8685, 0.8768], ["Ga", 0.7626, 0.0699, 0.9054], ["O", 0.9093, 0.4139, 0.2019], ["O", 0.603, 0.8428, 0.8488], ["O", 0.4641, 0.6369, 0.937], ["Ga", 0.4705, 0.0282, 0.0337], ["O", 0.9876, 0.7453, 0.5694], ["Ga", 0.8844, 0.657, 0.4948], ["N", 0.3517, 0.9188, 0.019], ["Ga", 0.3058, 0.3935, 0.7053], ["O", 0.2177, 0.6981, 0.9402], ["Ga", 0.0606, 0.4618, 0.6725], ["N", 0.2027, 0.142, 0.3549], ["O", 0.5354, 0.6204, 0.5358], ["O", 0.7942, 0.5867, 0.5924], ["Ga", 0.9462, 0.2142, 0.6064], ["Ga", 0.2629, 0.8986, 0.6233], ["O", 0.4656, 0.6897, 0.1747], ["Ga", 0.7177, 0.342, 0.9005], ["Ga", 0.4682, 0.7705, 0.5407], ["O", 0.4956, 0.0221, 0.1917], ["O", 0.1291, 0.0515, 0.1288], ["O", 0.2061, 0.9917, 0.7431], ["O", 0.5295, 0.4536, 0.1205], ["Ga", 0.8109, 0.811, 0.2772], ["O", 0.6774, 0.6607, 0.0011], ["O", 0.3614, 0.9743, 0.5162], ["Ga", 0.2558, 0.9963, 0.3895], ["Ga", 0.6846, 0.1369, 0.6915], ["O", 0.6481, 0.858, 0.2125], ["O", 0.5728, 0.8847, 0.5934], ["O", 0.7464, 0.0022, 0.7589], ["O", 0.6371, 0.0217, 0.9988], ["Ga", 0.0086, 0.737, 0.7278], ["Ga", 0.8329, 0.1946, 0.1214], ["O", 0.5237, 0.2649, 0.2133], ["O", 0.7209, 0.296, 0.0539], ["O", 0.8122, 0.4548, 0.8474], ["O", 0.6368, 0.5291, 0.3119], ["O", 0.1214, 0.162, 0.9052], ["Ga", 0.5472, 0.3035, 0.0564], ["O", 0.3179, 0.7503, 0.5627], ["O", 0.9545, 0.1771, 0.4468], ["Ga", 0.6228, 0.9193, 0.4378], ["O", 0.454, 0.405, 0.638], ["Ga", 0.7207, 0.9717, 0.1255], ["O", 0.2994, 0.4442, 0.9739], ["O", 0.3821, 0.8705, 0.7486], ["Ga", 0.4635, 0.0869, 0.5566], ["O", 0.1942, 0.6447, 0.3614], ["O", 0.1549, 0.3057, 0.1257], ["O", 0.8115, 0.3727, 0.3949], ["Ga", 0.5327, 0.9298, 0.7458], ["O", 0.1097, 0.9173, 0.9494], ["Ga", 0.0365, 0.0508, 0.9954], ["O", 0.3246, 0.2674, 0.8005], ["O", 0.5689, 0.3304, 0.423], ["Ga", 0.1258, 0.1799, 0.2208], ["N", 0.7673, 0.177, 0.5621], ["O", 0.9131, 0.9661, 0.5524], ["Ga", 0.9459, 0.5256, 0.9022], ["O", 0.9344, 0.3738, 0.6382], ["O", 0.1163, 0.204, 0.6159], ["N", 0.5243, 0.7976, 0.3902], ["O", 0.3204, 0.5562, 0.7475], ["O", 0.378, 0.4403, 0.3622], ["O", 0.7611, 0.71, 0.4003], ["O", 0.2568, 0.3759, 0.5428], ["O", 0.1559, 0.3914, 0.7697], ["Ga", 0.1224, 0.1214, 0.7525], ["Ga", 0.5757, 0.1308, 0.2742], ["O", 0.825, 0.6609, 0.1923], ["Ga", 0.8342, 0.0698, 0.4575], ["Ga", 0.539, 0.6023, 0.0728], ["O", 0.9586, 0.2011, 0.2221], ["Ga", 0.2097, 0.2233, 0.4902], ["O", 0.5584, 0.3448, 0.8935], ["N", 0.0367, 0.4216, 0.9687], ["Ga", 0.4249, 0.3513, 0.4912], ["O", 0.3733, 0.2051, 0.518], ["O", 0.9453, 0.6708, 0.9736], ["Hf", 0.1807, 0.3297, 0.9397], ["Ga", 0.0743, 0.6961, 0.2792], ["Ga", 0.8137, 0.7244, 0.0493], ["O", 0.0832, 0.5821, 0.1586], ["O", 0.1224, 0.7964, 0.1541], ["Ga", 0.5206, 0.415, 0.2806], ["O", 0.6336, 0.5795, 0.7665], ["O", 0.9699, 0.8107, 0.3379]]}, "structure_after_r2scan": {"lattice_angstrom": [[11.429, -0.136, 0.082], [-0.136, 11.705, -0.035], [0.082, -0.035, 11.801]], "sites_fractional": [["Hf", 0.8217, 0.5134, 0.2791], ["O", 0.7409, 0.2118, 0.8263], ["N", 0.8725, 0.0874, 0.0246], ["O", 0.1574, 0.7624, 0.7308], ["O", 0.7763, 0.9552, 0.3803], ["O", 0.9552, 0.5823, 0.3641], ["O", 0.3043, 0.9027, 0.2723], ["Ga", 0.7138, 0.3215, 0.5044], ["O", 0.1548, 0.9219, 0.4988], ["O", 0.9701, 0.5762, 0.7506], ["O", 0.9546, 0.105, 0.7395], ["N", 0.5215, 0.1024, 0.7152], ["O", 0.6767, 0.3882, 0.6445], ["O", 0.139, 0.5535, 0.5699], ["Ga", 0.6127, 0.6582, 0.3979], ["O", 0.4544, 0.1764, 0.9874], ["Ga", 0.3258, 0.5768, 0.9032], ["Ga", 0.5724, 0.5147, 0.6435], ["Hf", 0.4768, 0.8469, 0.2298], ["Ga", 0.048, 0.4227, 0.1254], ["O", 0.568, 0.071, 0.4242], ["Ga", 0.101, 0.6829, 0.0428], ["Ga", 0.2248, 0.9195, 0.131], ["Ga", 0.6087, 0.6914, 0.857], ["Ga", 0.8834, 0.9616, 0.7138], ["Hf", 0.2071, 0.4891, 0.4107], ["Ga", 0.2372, 0.6504, 0.6535], ["O", 0.8551, 0.867, 0.1197], ["O", 0.7286, 0.1208, 0.218], ["Ga", 0.9542, 0.294, 0.3555], ["Ga", 0.8022, 0.4851, 0.6949], ["Ga", 0.4641, 0.2189, 0.8316], ["O", 0.0904, 0.3814, 0.351], ["O", 0.9048, 0.8341, 0.7907], ["Ga", 0.0084, 0.8694, 0.4805], ["Hf", 0.2479, 0.8678, 0.8763], ["Ga", 0.7611, 0.0776, 0.9085], ["O", 0.8909, 0.403, 0.175], ["O", 0.5976, 0.8406, 0.8474], ["O", 0.4763, 0.6227, 0.9277], ["Ga", 0.4724, 0.0269, 0.0348], ["O", 0.9797, 0.7412, 0.5688], ["Ga", 0.8806, 0.6541, 0.4848], ["N", 0.3465, 0.9222, 0.0156], ["Ga", 0.3015, 0.3931, 0.7027], ["O", 0.2233, 0.6953, 0.9394], ["Ga", 0.0565, 0.4605, 0.6709], ["N", 0.2075, 0.1421, 0.3567], ["O", 0.5342, 0.6224, 0.5346], ["O", 0.7921, 0.5545, 0.5594], ["Ga", 0.9446, 0.2135, 0.6175], ["Ga", 0.2622, 0.9004, 0.6235], ["O", 0.4721, 0.6973, 0.1639], ["Ga", 0.7125, 0.3438, 0.9014], ["Ga", 0.4685, 0.7721, 0.5387], ["O", 0.4916, 0.0242, 0.1921], ["O", 0.1284, 0.0472, 0.1336], ["O", 0.1996, 0.9876, 0.743], ["O", 0.5304, 0.4551, 0.1226], ["Ga", 0.8149, 0.815, 0.2759], ["O", 0.6855, 0.6617, 0.9965], ["O", 0.3626, 0.9758, 0.5159], ["Ga", 0.2565, 0.9949, 0.3907], ["Ga", 0.6841, 0.1429, 0.6957], ["O", 0.6573, 0.8713, 0.2135], ["O", 0.5755, 0.8878, 0.5912], ["O", 0.7377, 0.0061, 0.7637], ["O", 0.639, 0.0199, 0.0029], ["Ga", 0.9979, 0.7336, 0.7261], ["Ga", 0.8342, 0.2147, 0.1274], ["O", 0.5192, 0.2652, 0.2155], ["O", 0.7123, 0.2946, 0.0506], ["O", 0.806, 0.4596, 0.8522], ["O", 0.6411, 0.5295, 0.3127], ["O", 0.1182, 0.159, 0.9096], ["Ga", 0.5395, 0.3046, 0.0579], ["O", 0.3145, 0.7523, 0.5635], ["O", 0.9648, 0.1758, 0.4577], ["Ga", 0.6279, 0.921, 0.4357], ["O", 0.4506, 0.411, 0.6357], ["Ga", 0.7418, 0.9846, 0.1232], ["O", 0.3028, 0.4436, 0.9725], ["O", 0.379, 0.8725, 0.7473], ["Ga", 0.4679, 0.0884, 0.5573], ["O", 0.1993, 0.6435, 0.359], ["O", 0.1561, 0.301, 0.1204], ["O", 0.8166, 0.3677, 0.3891], ["Ga", 0.5357, 0.9305, 0.7445], ["O", 0.1008, 0.9158, 0.9474], ["Ga", 0.0336, 0.0473, 0.0031], ["O", 0.3185, 0.2679, 0.7992], ["O", 0.5744, 0.3336, 0.426], ["Ga", 0.1318, 0.1787, 0.2221], ["N", 0.7694, 0.1804, 0.5661], ["O", 0.9077, 0.9635, 0.5586], ["Ga", 0.9455, 0.5229, 0.9039], ["O", 0.9288, 0.3707, 0.6427], ["O", 0.1176, 0.1991, 0.6244], ["N", 0.526, 0.7975, 0.3892], ["O", 0.3202, 0.558, 0.7449], ["O", 0.3811, 0.441, 0.3651], ["O", 0.7606, 0.7262, 0.4061], ["O", 0.25, 0.3725, 0.541], ["O", 0.1514, 0.3952, 0.7701], ["Ga", 0.1194, 0.1172, 0.7587], ["Ga", 0.5756, 0.1325, 0.2742], ["O", 0.8196, 0.6618, 0.1947], ["Ga", 0.8373, 0.0719, 0.465], ["Ga", 0.5426, 0.6013, 0.0682], ["O", 0.963, 0.2018, 0.2285], ["Ga", 0.2109, 0.2161, 0.4963], ["O", 0.5515, 0.3471, 0.8931], ["N", 0.0373, 0.4207, 0.9679], ["Ga", 0.4265, 0.3518, 0.4918], ["O", 0.3756, 0.2057, 0.5246], ["O", 0.9515, 0.6681, 0.9737], ["Hf", 0.1811, 0.3282, 0.9368], ["Ga", 0.0761, 0.6922, 0.2796], ["Ga", 0.8218, 0.7257, 0.0523], ["O", 0.0814, 0.5759, 0.1591], ["O", 0.1265, 0.79, 0.1537], ["Ga", 0.5233, 0.4135, 0.2817], ["O", 0.6559, 0.5934, 0.7476], ["O", 0.975, 0.8124, 0.3383]]}, "run_times": ["r²SCAN and HSE06 on the channel's crystal in our DFT code (8 atoms): 44 s on 16 vCPUs (Intel Xeon).", "melt, quench and vibrations of the glass with PET-MAD, 6 runs (124 atoms): 2,053 to 2,212 s each on 4 vCPUs (AMD EPYC).", "r²SCAN relaxation of the glass in our DFT code, 6 runs (124 atoms): 261 to 579 s each on 16 vCPUs (AMD EPYC, Intel Xeon).", "levels of the glass in our DFT code, once with HSE06 and twice with dielectric-dependent PBE0, 6 runs (124 atoms): 468 to 826 s each on 16 vCPUs (AMD EPYC, Intel Xeon).", "melt and quench of the insulator on the channel with PET-MAD, 10 runs (252 atoms): 632 to 1,482 s each on 16 vCPUs (AMD EPYC, Intel Xeon).", "r²SCAN relaxation of the stack in our DFT code, 10 runs (252 atoms): 307 to 1,088 s each on 16 vCPUs (AMD EPYC, Intel Xeon)."]}